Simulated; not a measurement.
{"subject": "Segregation of W to the coincidence interface of Ir(111) with N-terminated TiN(111)", "series": ["Guests at the coincidence interface of Ir(111) with N-terminated TiN(111), in which the guest changes", "W at the interfaces of Ir (fcc), in which the other material or the faces that meet changes"], "method": "Plane-wave PAW r²SCAN, at a cutoff of 570 eV, with no spin–orbit coupling, zero-point energy or entropy. The periodic cell has 184 sites and one guest for every 1.02 nm² of the interface, 10.9 Å from its images. Its size is fixed, and its second interface, whose atoms are held, is 12.8 Å away across the Ir. The learned potential PET-MAD proposed forms at the interface from 44 starts. r²SCAN relaxed 6 of those forms, mostly the likeliest to be lowest. The perfect crystal, in a cell of 108 sites, was searched likewise. The starts had the guest both on sites and in holes, and an atom that it replaces goes to the perfect crystal. A guest beside a vacancy wasn't tried, and a large one may lie lower there. Nor was it tried on the sites of the TiN or inside that, where it may lie lower. Relaxations ran to 0.015 eV/Å, looser than the program's default, on 4 k-points with a Gaussian smearing of 0.25 eV. Each energy is a single point on 25 k-points, at a smearing of 0.15 eV, with a search for lower electronic states, extrapolated to no smearing. In those the program solves a few k-points and interpolates to the rest, which isn't its default, and the search's trials take a coarser mesh. The other cells' meshes are about as dense. The other methods are such single points on r²SCAN's lowest structures, scaled to their own volume of Ir: PBEsol (480 eV, lengths × 0.9959) and RPBE (480 eV, lengths × 1.011). Neighbours are an element's atoms up to 1.25 times as far as its nearest. A segregation energy is a form's energy less that of the guest's lowest form in the perfect crystal, so a negative one means that the interface binds it. Whether the guest would dissolve or precipitate isn't tested.", "known_errors": "In our tests on 6 cases at interfaces, twice the area moved the lowest segregation energy by 0.04 eV on average (8% of the mean size, and at most 0.11 eV), and the change in the work of separation by 0.07 eV on average (8% of the mean size, and at most 0.18 eV). Harder searches on other potentials found a form over 0.05 eV lower, in the bulk or at the interface, in none of 20 random cases, and on the faces in 4 of 20. None of those tests had a compound wire or SiO2. ", "lab_check": "Too few measurements could be compared to pass or fail our segregation energies at interfaces. Against the only one, a loosely measured enthalpy at Al's interface with Al₂O₃, r²SCAN bound the guest too weakly, by 57% of the measured size.", "clean_interface": {"method": "r²SCAN", "surface_cells_of_wire_and_partner": [16, 13], "angle_between_their_shortest_lattice_vectors_deg": 13.9, "wire_strain_percent": 0, "partner_principal_strains_percent": [0.8, 0.8], "wire_thickness_A": 12.8, "partner_thickness_A": 8.9, "wire_atoms_in_a_full_layer": 16, "wire_atoms_added_at_the_interface": -3, "wires_outer_layers": [{"atoms": 13, "spacing_from_the_partners_first_layer_A": 1.87}], "pairs_across_the_interface": {"Ir-N": {"shortest_A": 1.98, "within_2.54_A": {"pairs_per_nm2": 12.7, "mean_A": 2.0}}, "Ir-Ti": {"shortest_A": 2.95, "within_3.61_A": {"pairs_per_nm2": 29.3, "mean_A": 3.27}}}, "work_of_separation_J_m2": 2.52, "parted_face": "The faces keep the interface's own arrangement or number of atoms, so they aren't both perfect.", "work_of_adhesion_against_a_perfect_face_J_m2": 1.86, "work_of_parting_one_layer_within_the_wire_J_m2": 4.74, "found_by": "learned potentials' searches over translations and the number of the wire's atoms, with the lowest forms relaxed in r²SCAN. The orientation and termination were chosen, and the interface was kept sharp."}, "in_the_perfect_crystal": [{"form": "in place of Ir", "r²SCAN": {"site_without_the_guest": {"neighbours": "12 Ir at a mean 2.72 Å", "Voronoi_volume_A3": 14.2}, "guest_to_neighbours_A": {"Ir": [2.7, 2.7, 2.7, 2.7, 2.7, 2.7, 2.7, 2.7, 2.7, 2.7, 2.7, 2.7]}, "guest_Voronoi_volume_A3": 14.0, "largest_move_of_the_host_A": 0.03, "guest_Bader_charge_e": 1.37, "guest_Hirshfeld_moment_muB": 0.0}, "PBEsol": {"guest_Hirshfeld_moment_muB": 0.0}, "RPBE": {"guest_Hirshfeld_moment_muB": 0.0}}], "at_the_interface": [{"form": "interstitial, 0.5 Å from the plane", "such_places_per_nm2": 0.98, "r²SCAN": {"nearest_site_of_the_clean_cell_A": 2.15, "guest_to_neighbours_A": {"N": [2.08, 2.08, 2.29], "Ir": [2.6, 2.61, 2.66, 2.82, 2.94, 2.95, 3.02, 3.12]}, "guest_Voronoi_volume_A3": 13.1, "largest_move_of_the_host_A": 0.29, "guest_Bader_charge_e": 1.67, "guest_Hirshfeld_moment_muB": 0.0, "segregation_energy_eV": -0.5}, "PBEsol": {"guest_Hirshfeld_moment_muB": 0.0}, "RPBE": {"guest_Hirshfeld_moment_muB": 0.0}}, {"form": "interstitial, 0.7 Å from the plane", "such_places_per_nm2": 0.98, "r²SCAN": {"nearest_site_of_the_clean_cell_A": 2.15, "guest_to_neighbours_A": {"N": [2.08, 2.18], "Ir": [2.58, 2.66, 2.68, 2.73, 2.77, 2.77, 2.78, 2.88]}, "guest_Voronoi_volume_A3": 13.1, "largest_move_of_the_host_A": 0.24, "guest_Bader_charge_e": 1.58, "guest_Hirshfeld_moment_muB": 0.0, "segregation_energy_eV": -0.28}}, {"form": "in place of Ir, 0.9 Å from the plane", "such_places_per_nm2": 0.98, "r²SCAN": {"site_without_the_guest": {"neighbours": "1 N at a mean 1.99 Å and 9 Ir at a mean 2.73 Å", "Voronoi_volume_A3": 13.6}, "guest_to_neighbours_A": {"N": [1.97], "Ir": [2.62, 2.63, 2.67, 2.69, 2.72, 2.74, 2.74, 2.76, 2.79]}, "guest_Voronoi_volume_A3": 13.3, "largest_move_of_the_host_A": 0.05, "guest_Bader_charge_e": 1.58, "guest_Hirshfeld_moment_muB": 0.0, "segregation_energy_eV": -0.27}}, {"form": "in place of Ir, 0.9 Å from the plane", "such_places_per_nm2": 0.98, "r²SCAN": {"site_without_the_guest": {"neighbours": "1 N at a mean 1.98 Å and 7 Ir at a mean 2.71 Å", "Voronoi_volume_A3": 15.8}, "guest_to_neighbours_A": {"N": [1.93], "Ir": [2.53, 2.61, 2.64, 2.68, 2.76, 2.79, 2.82]}, "guest_Voronoi_volume_A3": 15.2, "largest_move_of_the_host_A": 0.11, "guest_Bader_charge_e": 1.59, "guest_Hirshfeld_moment_muB": 0.0, "segregation_energy_eV": -0.18}}, {"form": "in place of Ir, 0.9 Å from the plane", "such_places_per_nm2": 0.98, "r²SCAN": {"site_without_the_guest": {"neighbours": "1 N at a mean 1.99 Å and 9 Ir at a mean 2.73 Å", "Voronoi_volume_A3": 13.6}, "guest_to_neighbours_A": {"N": [1.98], "Ir": [2.6, 2.62, 2.7, 2.71, 2.71, 2.75, 2.75, 2.76, 2.77]}, "guest_Voronoi_volume_A3": 13.3, "largest_move_of_the_host_A": 0.08, "guest_Bader_charge_e": 1.57, "guest_Hirshfeld_moment_muB": 0.0, "segregation_energy_eV": -0.14}}, {"form": "interstitial, 0.6 Å from the plane", "such_places_per_nm2": 0.98, "r²SCAN": {"nearest_site_of_the_clean_cell_A": 2.24, "guest_to_neighbours_A": {"N": [2.16, 2.17, 2.19], "Ir": [2.58, 2.58, 2.58, 2.85, 2.88, 2.9, 2.97, 2.98, 3.02], "Ti": [2.71]}, "guest_Voronoi_volume_A3": 12.4, "largest_move_of_the_host_A": 0.23, "guest_Bader_charge_e": 1.65, "guest_Hirshfeld_moment_muB": 0.0, "segregation_energy_eV": -0.14}}], "lowest_form": {"segregation_energy_eV": {"r²SCAN": -0.5, "RPBE": -0.35}}, "cohesion": {"method": "The cell is parted between its two materials by 13 Å of vacuum, with a dipole correction, and relaxed. The change in the work of separation is the guest's energy on the faces less that in its lowest form at the interface (Rice and Wang's measure), so a positive one strengthens it and a negative one embrittles it. This is ideal brittle parting, with no plasticity, and it matters only as far as the guest gathers there. r²SCAN relaxed 9 of the potential's forms on the faces. The two materials stay joined at the cell's second interface.", "lab_check": "This sort missed its lab check, of the sign of a guest's effect on adhesion. With the guest in the lowest form that counted on either face, r²SCAN (in some cases r²SCAN+rVV10) had the right sign in 12 of 13 cases where it lowers a measured adhesion, and in 6 of 11 where it raises one (3 of 11 before we found values on oxides' faces unsound, and stopped counting them). With the guest kept on the wire's face those were 9 of 13 and 9 of 11. Most of the measurements are loose, and a bare face can be far more reactive than a real one.", "with_the_guest_on_the_face_of_the_wire": {"form": "added, in the outermost plane of the face of Ir", "r²SCAN": {"guest_to_neighbours_A": {"Ir": [2.63, 2.63, 2.64, 2.69, 2.69, 2.7, 2.71, 2.71, 2.71]}, "largest_move_of_the_host_A": 0.09, "guest_Bader_charge_e": 1.2, "guest_Hirshfeld_moment_muB": 0.0, "change_in_work_function_eV": 0.05, "segregation_energy_eV": -0.7}, "PBEsol": {"guest_Hirshfeld_moment_muB": 0.0}, "RPBE": {"guest_Hirshfeld_moment_muB": 0.0}, "change_in_work_of_separation_eV_per_guest": {"r²SCAN": -0.21, "RPBE": -0.24}, "at_this_coverage": {"r²SCAN": {"J_m2": -0.03, "percent_of_the_clean_work": -1.3}}}, "with_the_guest_on_the_face_of_the_other_material": {"form": "added, 1.0 Å beyond the outermost plane of the face of TiN", "r²SCAN": {"guest_to_neighbours_A": {"N": [1.84, 1.84, 1.84]}, "largest_move_of_the_host_A": 0.34, "guest_Bader_charge_e": 1.89, "guest_Hirshfeld_moment_muB": 0.82, "change_in_work_function_eV": -1.29, "segregation_energy_eV": 1.1}, "PBEsol": {"guest_Hirshfeld_moment_muB": 0.73}, "RPBE": {"guest_Hirshfeld_moment_muB": 0.79}, "change_in_work_of_separation_eV_per_guest": {"r²SCAN": 1.6, "RPBE": 1.31}, "at_this_coverage": {"r²SCAN": {"J_m2": 0.25, "percent_of_the_clean_work": 9.9}}}}, "structure": {"about": "The lowest form at the interface, relaxed in r²SCAN, in Å, from the guest outwards. The interface is normal to z.", "cell": [[10.875, 0.0, 0.0], [-5.437, 9.418, 0.0], [0.025, 1.084, 21.751]], "atoms": "W 0.00 0.00 0.00; N 0.52 -1.46 1.38; N -1.53 0.61 1.28; N 1.21 1.37 1.38; Ir 1.34 2.18 -0.48; Ir 1.06 -2.34 -0.46; Ir -2.61 0.24 -0.47; Ir 2.77 -0.24 -0.45; Ir 1.22 0.69 -2.58; Ir -1.74 -2.34 -0.42; Ti -1.16 -1.06 2.53; Ti 1.79 -0.26 2.42; Ir -0.20 -1.58 -2.57; Ir -1.46 0.78 -2.64; Ti -0.39 2.00 2.40; N -2.34 -2.24 1.50; N 0.09 0.18 3.71; N 3.40 -0.78 1.40; N -0.73 3.62 1.37; Ir -0.13 3.05 -2.61; Ir 2.58 -1.64 -2.61; Ti 0.97 -3.18 2.42; Ti -3.23 1.09 2.32; Ir -2.91 -1.57 -2.57; Ti 2.53 2.61 2.41; Ir -0.22 4.42 -0.42; Ir 4.03 2.27 -0.44; N -0.74 -2.73 3.74; N -0.28 -4.43 1.53; N -2.84 -0.53 3.71; Ir -0.20 -4.68 -0.44; N 2.62 -3.68 1.39; N 2.18 -1.98 3.71; N -4.55 -0.07 1.44; Ir 2.60 3.07 -2.61; Ir 3.98 0.72 -2.60; Ir -4.13 2.45 -0.45; N -2.00 2.36 3.69; N -3.68 2.80 1.47; Ir 1.20 -3.93 -2.59; N 3.01 0.92 3.74; N 0.91 3.09 3.72; Ir -4.15 0.80 -2.59; Ir -2.82 3.15 -2.60; N 4.21 2.13 1.53; Ir -1.55 -3.95 -2.59; Ti -1.95 -3.93 2.40; Ir 1.21 -0.83 -4.81; Ti -4.07 -1.78 2.37; Ir -0.12 1.53 -4.83; N 2.20 4.32 1.53; Ir -1.50 -0.82 -4.81; Ti 3.85 -2.45 2.40; Ti -1.56 0.68 4.89; Ti 0.52 -1.54 4.93; Ir 2.50 4.59 -0.43; Ti 4.66 0.41 2.40; Ir 2.60 -4.56 -0.44; Ti 1.32 1.36 4.93; Ti -2.44 4.06 2.36; Ir -5.35 -0.02 -0.42; Ti 0.49 4.82 2.41; Ir 2.60 1.53 -4.81; Ir -0.15 -3.18 -4.82; Ir -2.85 1.54 -4.84; Ti -2.43 -2.24 4.91; Ti 3.41 -0.79 4.93; Ir 5.27 -1.61 -2.59; Ti -0.74 3.60 4.92; Ir 3.95 -3.96 -2.59; Ir 3.94 -0.83 -4.81; N -1.17 -1.03 6.08; Ir 1.23 3.88 -4.82; Ir 2.58 -3.18 -4.81; Ir -1.49 3.88 -4.82; N 1.77 -0.31 6.13; N -4.93 1.64 3.73; N -0.33 1.88 6.11; N 5.53 -2.91 1.39; N 5.10 -1.25 3.71; Ir -2.87 -3.16 -4.81; Ir -4.22 -0.82 -4.81; Ti -0.31 -4.40 4.94; Ti -4.51 -0.04 4.88; Ti 2.62 -3.68 4.92; Ti -5.34 3.28 2.40; Ti -3.63 2.86 4.90; Ti 4.25 2.12 4.95; Ir 6.35 -2.55 -0.41; Ir -5.56 3.13 -2.60; Ti 2.15 4.29 4.95; N -3.25 1.17 6.07; N 0.93 -3.20 6.14; N 4.27 -4.15 3.70; Ir -0.14 -0.04 -7.02; N -4.08 4.54 3.72; N 2.60 2.61 6.15; Ti 0.12 0.10 7.41; Ir 2.58 -0.05 -7.03; Ir -4.21 3.89 -4.82; Ir 1.23 2.32 -7.04; Ir -5.56 1.53 -4.82; N -2.02 -3.93 6.12; N -4.11 -1.73 6.08; Ir 1.22 -2.39 -7.05; Ir -1.49 2.33 -7.04; Ir -1.51 -2.38 -7.02; Ir -2.87 -0.04 -7.03; N 3.85 -2.47 6.14; N 4.69 0.44 6.11; N -2.42 4.06 6.13; N 0.48 4.79 6.12; Ir 5.29 -3.18 -4.82; Ti 5.49 -2.91 4.92; Ti -2.84 -0.52 7.39; Ti -0.81 -2.72 7.45; Ti 2.20 -2.00 7.42; Ti -1.96 2.33 7.43; Ti 0.91 3.01 7.50; Ir 6.62 -3.98 -2.60; Ti 3.08 0.94 7.50; Ir 3.94 -2.40 -7.05; N -1.56 0.61 8.31; Ir -0.13 -4.74 -7.03; Ir -4.21 2.31 -7.05; N 0.48 -1.58 8.38; Ir -4.22 -2.39 -7.04; N 1.35 1.27 8.40; N -5.33 3.34 6.11; N 7.19 -3.43 3.74; N -7.04 3.80 3.76; Ir 2.59 -4.75 -7.05; Ir -2.86 -4.75 -7.02; N -2.50 -2.20 8.32; Ir -5.59 -0.04 -7.04; Ti -4.87 1.73 7.44; Ti 5.12 -1.20 7.46; N 3.45 -0.75 8.44; N -0.73 3.53 8.43; Ir -6.93 3.89 -4.82; Ir 1.18 0.77 -9.22; Ir -0.16 -1.57 -9.26; Ir -1.52 0.76 -9.26; N -4.47 0.01 8.32; Ti 4.25 -4.18 7.43; N -3.58 2.86 8.38; Ti -4.09 4.57 7.43; N 2.06 4.35 8.41; N 2.59 -3.67 8.60; N 4.37 2.19 8.40; Ir 2.54 -1.63 -9.27; Ir -0.13 3.13 -9.27; Ir -2.86 -1.60 -9.27; Ir 5.31 -4.74 -7.06; Ir 3.92 0.70 -9.23; Ir 2.63 3.12 -9.22; Ir 1.21 -3.96 -9.24; Ir -6.93 2.31 -7.02; Ir -2.86 3.08 -9.24; Ir -1.47 -3.95 -9.26; Ir -4.24 0.72 -9.26; Ir 1.18 0.42 10.29; N 5.46 -2.88 8.38; Ir -1.51 0.33 10.30; Ir -0.05 -1.99 10.29; Ir -0.18 2.74 10.27; Ir 5.30 -1.64 -9.26; Ir 3.96 -3.97 -9.24; Ti 7.10 -3.41 7.44; Ir 2.60 -2.11 10.34; Ir -2.76 -2.10 10.30; Ir 3.88 0.15 10.27; Ir -2.96 2.62 10.29; Ti -7.09 3.86 7.52; Ir 2.60 2.62 10.45; Ir -4.24 0.20 10.30; Ir -5.55 3.08 -9.26; N -5.81 5.03 8.43; Ir 1.41 4.94 10.30; Ir -1.49 4.98 10.34; Ir 5.37 -2.21 10.30; Ir -5.67 2.49 10.29; Ir 6.70 -3.96 -9.26; Ir -4.17 4.98 10.34; Ir -6.76 4.96 10.27"}, "run_times": ["relaxations with the learned potential PET-MAD, which propose the guest's sites, 3 runs (108 to 184 atoms): 140 to 211 s each on 16 vCPUs (AMD EPYC, Intel Xeon).", "r²SCAN relaxation, 4 runs (108 to 109 atoms): 135 to 548 s each on 8 vCPUs (AMD EPYC).", "r²SCAN single point, with a search for lower electronic states, in the DFT code, 8 runs (108 to 185 atoms): 302 to 7,211 s each on 16 vCPUs (AMD EPYC, Intel Xeon, Intel Xeon 6975P-C).", "r²SCAN single point, with a search for lower electronic states, in the DFT code, 5 runs (108 to 185 atoms): 51 to 154 s each on one H100.", "PBEsol stresses of the perfect crystal, for its lattice, in the DFT code (1 atoms): 5 s on 16 vCPUs (AMD EPYC).", "PBEsol single point, with a search for lower electronic states, in the DFT code (108 atoms): 134 s on 16 vCPUs (Intel Xeon).", "PBEsol single point, with a search for lower electronic states, in the DFT code, 3 runs (108 to 184 atoms): 21 to 62 s each on one H200.", "RPBE stresses of the perfect crystal, for its lattice, in the DFT code (1 atoms): 5 s on 16 vCPUs (AMD EPYC).", "RPBE single point, with a search for lower electronic states, in the DFT code (108 atoms): 194 s on 16 vCPUs (AMD EPYC).", "RPBE single point, with a search for lower electronic states, in the DFT code, 3 runs (108 to 184 atoms): 22 to 40 s each on one H200.", "r²SCAN relaxation, 13 runs (184 to 185 atoms): 357 to 1,301 s each on 16 vCPUs (AMD EPYC, Intel Xeon).", "PBEsol single point, with a search for lower electronic states, in the DFT code, 4 runs (185 atoms): 44 to 49 s each on one H100.", "RPBE single point, with a search for lower electronic states, in the DFT code, 4 runs (185 atoms): 36 to 56 s each on one H100.", "r²SCAN relaxation, 12 runs (183 to 185 atoms): 23 to 56 s each on one H100.", "r²SCAN single point, with a search for lower electronic states, in the DFT code (184 atoms): 96 s on one H200."]}